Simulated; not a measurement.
{"formula": "Hf5MoFe4", "space_group": "P4/mmm", "property": "electric field gradients and quadrupole couplings", "method": {"name": "r²SCAN", "program": "dft", "known_error": "In our tests on 74 crystals, none a known magnet or with a U, 83 quadrupole couplings lay typically 10% from the measured ones, but small ones can be far off, and in four salts with nearly degenerate d orbitals Fe's Mössbauer splittings were mostly 1.6 to 3 times too large."}, "notes": ["The gradients are for atoms at rest. Vzz is the tensor's principal value of largest size. A coupling is the size of eQVzz/h, for the isotope's tabulated quadrupole moment Q (Stone, IAEA, INDC(NDS)-0833, 2021). A site's number counts its element's sites in the structure's order.", "Spin–orbit coupling is left out, which can move the gradients at and beside Hf. In our tests it moved some heavy elements' by next to nothing, and Bi's in Bi₂Se₃ by over half.", "The gradients are those of the magnetic state, whose order, uneven filling of the orbitals or slight distortion can give a site a gradient or an asymmetry that the structure's symmetry forbids. Where it makes a site's atoms differ, the largest is given. An NQR line leaves out the hyperfine field of that order, which would split it.", "The remaining notes are on the crystal's structure and ground state.", "r²SCAN puts the magnetic metals Cr, Fe and Co too low in energy beside many of their compounds, so one that has been made can seem unstable, most of all where that element is among its competing phases.", "r²SCAN can give a metal moments that are too large, or that the real one lacks, and can choose the wrong order."], "caution": "Some of these results are doubtful; see the notes after them.", "values": {"sites": {"Hf1": {"Vzz_1e21_V_per_m2": 2.98, "asymmetry": 0.0, "Vzz_axis": "along c", "isotope": "177Hf", "quadrupole_coupling_size_MHz": 243, "highest_NQR_line_MHz": 52.0}, "Hf2": {"Vzz_1e21_V_per_m2": 4.31, "asymmetry": 0.0, "Vzz_axis": "along c", "isotope": "177Hf", "quadrupole_coupling_size_MHz": 352, "highest_NQR_line_MHz": 75.3}, "Hf3": {"Vzz_1e21_V_per_m2": 2.36, "asymmetry": 0.0, "Vzz_axis": "along c", "isotope": "177Hf", "quadrupole_coupling_size_MHz": 193, "highest_NQR_line_MHz": 41.3}, "Mo": {"Vzz_1e21_V_per_m2": 2.22, "asymmetry": 0.0, "isotope": "95Mo", "quadrupole_coupling_size_MHz": 1.18, "highest_NQR_line_MHz": 0.354}, "Fe1": {"Vzz_1e21_V_per_m2": -0.74, "asymmetry": 0.0}, "Fe2": {"Vzz_1e21_V_per_m2": -1.1, "asymmetry": 0.0}}}, "structure": {"cell": {"a": 3.179, "c": 15.899}, "sites": [["Hf", "1a", 0, 0, 0], ["Hf", "2g", 0, 0, 0.1948], ["Hf", "2g", 0, 0, 0.3906], ["Mo", "1d", 0.5, 0.5, 0.5], ["Fe", "2h", 0.5, 0.5, 0.0974], ["Fe", "2h", 0.5, 0.5, 0.2928]], "relaxed_in": "r²SCAN", "starting_structure": "a calculated one from the Alexandria database"}, "ground_state": {"method": "r²SCAN", "program": "dft", "energy_above_hull_meV_per_atom": 101, "magnetic_order": "antiferromagnetic", "kind_of_order_is_decided_in_this_method": false}, "notes_on_the_results": {"notes": ["At Hf1, a coarser mesh of k-points changes the gradient by 11%.", "At Hf2, a coarser mesh of k-points changes the gradient by 8%.", "At Hf3, a coarser mesh of k-points changes the gradient by 8%.", "At Mo, Fe1 and Fe2, a coarser mesh of k-points may change the gradient by up to a quarter, or by 0.04 × 10²¹ V/m² where it is small.", "The remaining notes are on the crystal's structure and ground state.", "The magnetic order is undecided, since the lowest states are too close to rank with confidence."]}, "run_times": {"this_property": ["r²SCAN single point with electric field gradients, 3 runs (20 atoms, spin-polarised): from 1.8 min to 2.8 min (both of those: 256 k-points) on 16 vCPUs, summing to 6.6 min.", "r²SCAN single point with electric field gradients, with its SCF unconverged (20 atoms, 256 k-points, spin-polarised): 2.5 min on 16 vCPUs (AMD EPYC).", "Together these used 2.4 vCPU-hours."]}}